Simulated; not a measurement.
{"formula": "Sn2SeS3", "space_group": "Pm", "property": "large polarons", "method": {"name": "r²SCAN+rVV10, by Fröhlich's model and Feynman's solution of it, from the band masses, the Born charges and the vibrations at Γ, with the response to a field in r²SCAN", "program": "dft", "known_error": "In our tests on six simple semiconductors and halides, the electrons' coupling lay within 20% of the value that follows from measurements in five (listed by Devreese, arXiv:cond-mat/0004497) and was half of it in CuCl (whose measured phonon we took from memory), and holes, edges of d or f bands and compounds of Pb, Bi or Po weren't tested."}, "notes": ["Spin–orbit coupling is left out. Where an edge is made of the levels of Sn or Se, other than s levels, it can change that carrier's mass severalfold, and the other values change with the mass.", "Masses are in electron masses, at the polar phonons' energy from each band edge, and α is the Fröhlich coupling. The model leaves out short-range forces, which can trap a carrier whatever its α.", "Here k is in the reciprocal vectors of the cell that is given.", "The remaining notes are on the crystal's structure and ground state.", "The gap in r²SCAN+rVV10 is typically 20 to 30% too narrow, by our tests."], "caution": "Some of these results are doubtful; see the notes after them.", "values": {"electron_frohlich_coupling": null, "electron_polaron_binding_meV": null, "electron_polaron_mass_m_e": null, "hole_frohlich_coupling": 1.28, "hole_polaron_binding_meV": 44, "hole_polaron_mass_m_e": 1.0, "mean_longitudinal_polar_phonon_meV": 34}, "structure": {"cell": {"a": 6.049, "b": 3.703, "c": 6.408, "beta": 89.96}, "sites": [["Sn", "1a", 0, 0, 0], ["Sn", "1b", 0.003, 0.5, 0.4965], ["Se", "1a", 0.7362, 0, 0.664], ["S", "1a", 0.2435, 0, 0.3305], ["S", "1b", 0.2413, 0.5, 0.8322], ["S", "1b", 0.7616, 0.5, 0.1664]], "relaxed_in": "r²SCAN+rVV10", "starting_structure": "a calculated one from the Open Quantum Materials Database"}, "ground_state": {"method": "r²SCAN+rVV10", "program": "dft", "energy_above_hull_meV_per_atom": 6, "magnetic_order": "none"}, "notes_on_the_results": {"notes": ["ε∞ is 7.27 and ε₀ is 14.0, and 1/ε∞ − 1/ε₀, as a mean over directions, is 0.0611. The longitudinal polar modes that screen most lie between 28 and 41 meV.", "Electrons, at a point near k = (0.29, 0.5, −0.48): the conductivity mass is 0.55, and α uses ⟨√m⟩² = 0.61. Summed over the polar modes, α is 0.96, and with a mean phonon of 33 meV the length √(ħ/2mω) is 13.6 Å. The polaron is bound by 32.5 meV, and its mass is 0.67. With the band's anisotropy, the coupling is taken to add to the polaron's mass as α = 1.13 would in a round band. By direction and band, the masses run from about 0.29 to 1.1 or more, so one mass stands for them only roughly. None of these numbers for the electrons counts as a value, since in r²SCAN+rVV10 another valley at a point near k = (0.32, 0, −0.08), or a flat stretch of the band, lies within 0.05 eV of their edge, and the model leaves that out.", "Holes, at the zone-boundary point k = (0, 0, 0.5): the conductivity mass is 0.70, and α uses ⟨√m⟩² = 1.1. Summed over the polar modes, α is 1.28, and with a mean phonon of 34 meV the length √(ħ/2mω) is 10.2 Å. The polaron is bound by 43.7 meV, and its mass is 1.0. With the band's anisotropy, the coupling is taken to add to the polaron's mass as α = 1.97 would in a round band. By direction and band, the masses run from about 0.28 to 8.6 or more, so one mass stands for them only roughly.", "With so narrow a calculated gap, ε∞ and a light band's mass can be far off, and the polarons' values with them."]}, "run_times": {"this_property": ["r²SCAN+rVV10 finite-difference Γ-point phonons with their ground state (6 atoms, 168 k-points): 97 s on 16 vCPUs (Intel Xeon).", "r²SCAN DFPT permittivity and Born charges with their ground state (6 atoms, 168 k-points, further k-points of its own for the field's response): 23 s on 16 vCPUs (Intel Xeon).", "r²SCAN+rVV10 single point with band energies (6 atoms, 60 k-points, bands at 196 k-points): 9 s on 16 vCPUs (Intel Xeon).", "r²SCAN+rVV10 single point with band energies, 2 runs (6 atoms, 60 k-points): 14 s (bands at 10 k-points) and 23 s (bands at 105 k-points) on 4 vCPUs (Intel Xeon).", "Together these used 37 vCPU-minutes."]}}